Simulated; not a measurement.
{"material": "amorphous SiO₂/largely crystalline HfO₂ with an oxide layer of 50% Mg and 50% Rb", "family": "dipole layers between amorphous silica and largely crystalline hafnia", "design": {"dopant": "Rb", "codopant": "Mg", "share": 50}, "added_cations_1e14_per_cm2": {"Mg": 3.63, "Rb": 3.63}, "method": "Learned potentials made this structure. NEP89 quenched the two films, and PET-MAD relaxed them, and then, with every mass set to 25 u, melted the middle of the stack at 5000 K, held it at 3200 K for 4.5 ps, cooled it to 1400 K in 9 ps and then to 100 K, and relaxed it. r²SCAN at 500 eV (PAW, Γ point, dipole correction) then relaxed it for up to 12 steps, towards 0.12 eV/Å. Atoms tagged 0 stayed where the potentials put them, and those tagged 2 moved as one body. The undoped stacks' and crystalline oxides' values were calculated beforehand in the DFT code, with the same PAW files. A threshold shift is the vacuum step of a blank, which is the same stack with a layer of HfO₂, less this stack's.", "check_against_measurements": "This method missed its check: for six elements, differences between mean shifts were 0.32 V off, where 0.25 was allowed and predicting no change gives 0.44. That supports a large change's direction, and not its size. The other quantities are unchecked. No measured shift was compared for Rb.", "limits": "There is no silicon channel, gate metal or fixed charge, and the layer was put at the interface by hand. The potentials have no explicit long-range electrostatics. PET-MAD's energies favour large dipoles more than r²SCAN's do, so it probably exaggerates differences between layers. The slab's free faces can set its gap. The melt's height is fixed by an assumed volume for each oxide, which the added thickness mostly repeats.", "note": "This is one small glass. Its step scatters from glass to glass by 0.6 to 1.2 V, depending on the layer, so only the mean of many is a prediction. A state's shares are as the DFT code divides it among the atoms, and another division would give other shares.", "zero_of_the_shifts": "The blank only adds HfO₂ to HfO₂, which should shift nothing, yet its vacuum step lies 0.26 ± 0.05 V from that of the stack with no layer, for an unknown cause. So the zero of these shifts is unsure by about that much, and those from the blank were mostly more negative than the measured ones.", "threshold_shift_of_all_cells_V": {"mean": -1.329, "standard_error": 0.092, "cells": 126, "mean_from_the_stack_with_no_layer": -1.071}, "r2SCAN": {"vacuum_step_hafnia_less_silica_eV": -0.907, "slab_gap_eV": 3.842, "highest_filled_state_shares": {"Si": 0.0, "O": 0.95, "Hf": 0.03, "Rb": 0.0, "Mg": 0.02}, "lowest_empty_state_shares": {"Si": 0.0, "O": 0.39, "Hf": 0.6, "Rb": 0.0, "Mg": 0.0}, "threshold_shift_V": -0.619, "largest_force_left_eV_per_angstrom": 0.12, "dopants": {"Mg": {"effective_coordination_number": 4.38, "oxygen_bond_angstrom": 2.003, "share_of_its_oxygens_on_Si": 0.29, "share_of_its_oxygens_on_Hf": 0.71}, "Rb": {"effective_coordination_number": 5.07, "oxygen_bond_angstrom": 2.924, "share_of_its_oxygens_on_Si": 0.64, "share_of_its_oxygens_on_Hf": 0.41}}, "Si_O_Si_bridges": 45, "oxygens_on_one_Si": 6, "O_O_bonds": 0}, "structure_from_the_learned_potentials": {"cell_angstrom": [10.5, 10.5, 29.0], "elements": "Si Si O O Si O Si O Si Si O O O O O O Si O O Si O O Si O O O O O Si O O O O Si O O Si Si O O Si O Si Si O O Si Si O O O O O O Si O O O O O O O Si O O Si O Si Si O O Si O O O Hf Hf O Hf Hf O Hf Hf O O O O O O Hf O O O O O O O O O Hf Hf O O O Hf Hf O O O Hf O O O O Hf O Hf O O Hf Hf O Hf Hf Hf Hf O O O O O Hf O Hf O O O O O Hf O O O Hf Rb O O Mg Rb Mg Mg O O Rb O O Mg Rb", "tags": "10101111000111100010000110110000000110011110001110101001110001100001000111221222111212212211122122212112111212222121112212112121112222112121112211111111111111", "positions_angstrom": [[0.133, 5.02, 10.973], [3.743, 7.962, 6.32], [9.961, 5.12, 14.745], [6.683, 7.696, 8.215], [9.177, 5.782, 13.521], [1.302, 7.939, 9.602], [6.524, 9.184, 13.55], [2.645, 5.541, 9.197], [7.82, 4.75, 7.373], [2.595, 2.684, 7.649], [5.491, 1.182, 6.486], [3.76, 7.106, 11.275], [3.98, 2.006, 13.65], [5.56, 10.49, 13.246], [5.448, 9.335, 10.456], [7.615, 5.301, 8.891], [2.109, 6.927, 8.629], [10.08, 1.79, 8.486], [6.242, 6.78, 10.624], [6.416, 6.373, 9.099], [4.412, 10.348, 8.448], [3.906, 3.559, 7.968], [4.159, 0.345, 6.912], [8.044, 9.434, 12.886], [5.652, 8.03, 12.764], [9.396, 4.462, 7.209], [0.715, 1.073, 10.984], [4.744, 1.214, 11.04], [6.806, 7.455, 6.603], [1.114, 6.364, 7.497], [6.284, 1.548, 8.983], [2.072, 2.208, 9.085], [2.573, 7.153, 5.468], [4.028, 4.717, 9.089], [5.128, 5.672, 8.436], [0.171, 3.573, 10.268], [10.172, 7.719, 9.629], [6.64, 1.864, 7.417], [7.368, 5.939, 6.347], [1.607, 5.455, 11.522], [1.228, 0.462, 12.439], [10.067, 6.127, 9.922], [9.454, 8.732, 12.414], [9.496, 8.738, 6.675], [3.752, 9.564, 6.02], [1.523, 3.654, 6.976], [4.284, 0.831, 12.606], [0.596, 2.116, 9.739], [4.157, 4.498, 10.718], [0.493, 5.216, 5.28], [7.595, 5.807, 13.609], [6.892, 3.44, 7.14], [9.584, 4.904, 12.177], [9.544, 8.254, 8.236], [1.056, 6.641, 5.905], [9.728, 7.358, 13.232], [9.415, 8.52, 10.805], [1.097, 1.4, 13.708], [3.296, 7.754, 7.884], [2.926, 1.389, 6.759], [8.011, 1.134, 7.02], [0.266, 9.65, 12.724], [3.224, 5.559, 11.673], [10.473, 7.84, 5.723], [5.292, 7.533, 5.987], [9.605, 1.288, 6.992], [10.063, 10.273, 6.61], [5.265, 0.358, 9.742], [0.107, 3.94, 6.272], [7.954, 8.522, 6.133], [10.096, 2.412, 5.883], [5.216, 7.896, 11.229], [5.611, 2.474, 20.05], [8.494, 2.45, 19.976], [1.993, 4.178, 21.903], [8.713, 0.677, 23.285], [2.028, 9.848, 18.074], [4.711, 7.682, 21.71], [3.466, 0.679, 23.295], [6.127, 2.428, 22.184], [8.334, 0.885, 17.95], [9.734, 0.636, 19.466], [1.712, 2.533, 17.985], [9.964, 4.181, 21.699], [2.428, 5.748, 16.179], [9.962, 0.68, 21.703], [4.762, 2.432, 23.661], [5.892, 5.926, 20.117], [4.712, 0.682, 21.707], [0.88, 5.929, 22.185], [0.74, 5.793, 20.041], [8.877, 9.14, 19.036], [8.391, 3.991, 17.897], [9.961, 7.68, 21.7], [1.992, 7.681, 21.905], [1.543, 7.938, 18.311], [10.01, 2.431, 23.659], [7.57, 9.43, 23.709], [7.569, 5.925, 23.714], [7.169, 5.844, 18.259], [6.127, 9.429, 22.187], [0.671, 9.586, 20.028], [2.849, 10.468, 12.406], [2.319, 2.429, 23.72], [10.166, 7.651, 19.438], [7.136, 2.424, 18.51], [2.823, 3.98, 18.783], [2.32, 9.43, 23.719], [3.605, 6.28, 19.052], [3.464, 7.679, 23.296], [7.242, 0.679, 21.893], [4.712, 4.186, 21.709], [1.992, 0.679, 21.906], [2.936, 1.172, 18.854], [0.879, 2.428, 22.188], [5.848, 0.809, 18.051], [3.475, 4.48, 15.115], [5.876, 4.187, 18.152], [10.011, 9.425, 23.659], [8.716, 7.675, 23.286], [9.738, 4.169, 19.562], [7.568, 2.426, 23.708], [4.678, 0.573, 19.589], [4.878, 7.745, 19.582], [0.878, 9.428, 22.188], [1.768, 5.881, 18.061], [7.242, 4.179, 21.894], [6.012, 9.514, 20.118], [2.568, 2.826, 16.139], [0.563, 2.462, 19.928], [7.238, 7.677, 21.901], [3.464, 4.179, 23.296], [10.011, 5.926, 23.656], [8.715, 4.176, 23.284], [7.837, 6.26, 16.508], [0.426, 4.125, 17.789], [4.762, 5.93, 23.671], [6.275, 7.726, 18.186], [2.319, 5.93, 23.716], [4.549, 4.414, 19.605], [3.731, 9.295, 19.046], [8.643, 6.0, 19.631], [4.764, 9.431, 23.665], [6.125, 5.926, 22.192], [9.421, 8.652, 15.934], [2.436, 10.165, 16.202], [5.162, 5.181, 15.478], [7.102, 9.649, 18.334], [2.883, 8.044, 14.381], [6.566, 6.528, 15.074], [2.605, 1.24, 14.98], [6.675, 8.603, 15.013], [0.505, 0.794, 17.859], [9.573, 2.27, 15.152], [10.281, 6.59, 17.688], [3.505, 5.217, 13.209], [9.513, 5.222, 16.579], [6.386, 3.808, 12.247]]}, "structure_after_r2SCAN": {"cell_angstrom": [10.5, 10.5, 29.0], "elements": "Si Si O O Si O Si O Si Si O O O O O O Si O O Si O O Si O O O O O Si O O O O Si O O Si Si O O Si O Si Si O O Si Si O O O O O O Si O O O O O O O Si O O Si O Si Si O O Si O O O Hf Hf O Hf Hf O Hf Hf O O O O O O Hf O O O O O O O O O Hf Hf O O O Hf Hf O O O Hf O O O O Hf O Hf O O Hf Hf O Hf Hf Hf Hf O O O O O Hf O Hf O O O O O Hf O O O Hf Rb O O Mg Rb Mg Mg O O Rb O O Mg Rb", "tags": "10101111000111100010000110110000000110011110001110101001110001100001000111221222111212212211122122212112111212222121112212112121112222112121112211111111111111", "positions_angstrom": [[0.174, 5.129, 11.018], [3.743, 7.962, 6.32], [10.374, 5.73, 14.805], [6.683, 7.696, 8.215], [9.402, 6.071, 13.575], [1.329, 7.962, 9.584], [6.522, 9.443, 13.365], [2.636, 5.526, 9.161], [7.82, 4.75, 7.373], [2.595, 2.684, 7.649], [5.491, 1.182, 6.486], [3.81, 7.251, 11.097], [4.042, 2.301, 13.413], [5.492, 10.683, 13.075], [5.569, 9.424, 10.412], [7.615, 5.301, 8.891], [2.109, 6.927, 8.629], [10.08, 1.79, 8.486], [6.299, 6.832, 10.619], [6.416, 6.373, 9.099], [4.412, 10.348, 8.448], [3.906, 3.559, 7.968], [4.159, 0.345, 6.912], [8.004, 9.691, 12.672], [5.708, 8.175, 12.691], [9.396, 4.462, 7.209], [0.645, 1.282, 11.033], [4.618, 1.295, 10.889], [6.806, 7.455, 6.603], [1.114, 6.364, 7.497], [6.284, 1.548, 8.983], [2.072, 2.208, 9.085], [2.573, 7.153, 5.468], [4.028, 4.717, 9.089], [5.128, 5.672, 8.436], [0.168, 3.726, 10.204], [10.199, 7.826, 9.648], [6.64, 1.864, 7.417], [7.368, 5.939, 6.347], [1.673, 5.57, 11.479], [1.188, 0.758, 12.504], [10.005, 6.273, 10.064], [9.465, 9.026, 12.324], [9.496, 8.738, 6.675], [3.752, 9.564, 6.02], [1.523, 3.654, 6.976], [4.213, 1.041, 12.469], [0.578, 2.232, 9.727], [4.184, 4.596, 10.728], [0.493, 5.216, 5.28], [7.848, 5.909, 13.85], [6.892, 3.44, 7.14], [9.767, 5.018, 12.338], [9.544, 8.254, 8.236], [1.056, 6.641, 5.905], [9.707, 7.633, 13.084], [9.558, 8.832, 10.724], [1.126, 1.785, 13.718], [3.296, 7.754, 7.884], [2.926, 1.389, 6.759], [8.011, 1.134, 7.02], [0.162, 10.006, 12.837], [3.278, 5.744, 11.606], [10.473, 7.84, 5.723], [5.292, 7.533, 5.987], [9.605, 1.288, 6.992], [10.063, 10.273, 6.61], [5.266, 0.402, 9.706], [0.107, 3.94, 6.272], [7.954, 8.522, 6.133], [10.096, 2.412, 5.883], [5.28, 7.992, 11.158], [6.112, 3.808, 20.024], [8.999, 3.739, 20.006], [2.512, 5.525, 21.883], [9.232, 2.024, 23.265], [2.489, 11.104, 18.138], [5.231, 9.03, 21.689], [3.985, 2.026, 23.274], [6.646, 3.776, 22.164], [8.821, 2.197, 17.966], [10.226, 1.936, 19.478], [2.166, 3.793, 18.012], [10.483, 5.529, 21.678], [2.709, 6.941, 16.155], [10.482, 2.027, 21.682], [5.281, 3.78, 23.641], [6.421, 7.262, 20.086], [5.231, 2.03, 21.686], [1.399, 7.276, 22.164], [1.259, 7.098, 20.021], [9.384, 10.465, 19.064], [8.921, 5.284, 17.976], [10.48, 9.028, 21.679], [2.512, 9.028, 21.884], [2.031, 9.183, 18.389], [10.53, 3.779, 23.639], [8.089, 10.777, 23.688], [8.089, 7.272, 23.693], [7.734, 7.167, 18.257], [6.646, 10.776, 22.166], [1.18, 10.917, 20.02], [2.767, 10.701, 12.405], [2.839, 3.777, 23.7], [10.652, 8.947, 19.415], [7.644, 3.75, 18.54], [3.409, 5.257, 18.615], [2.84, 10.777, 23.699], [4.144, 7.59, 18.991], [3.984, 9.027, 23.276], [7.761, 2.026, 21.873], [5.231, 5.534, 21.689], [2.511, 2.027, 21.886], [3.417, 2.45, 18.845], [1.398, 3.776, 22.168], [6.345, 2.14, 18.034], [3.541, 5.478, 15.158], [6.422, 5.543, 18.142], [10.53, 10.773, 23.639], [9.235, 9.023, 23.265], [10.25, 5.473, 19.591], [8.088, 3.774, 23.688], [5.173, 1.895, 19.562], [5.423, 9.065, 19.547], [1.398, 10.776, 22.167], [2.252, 7.161, 18.089], [7.762, 5.527, 21.874], [6.519, 10.849, 20.096], [2.736, 3.802, 16.012], [1.094, 3.788, 19.931], [7.758, 9.024, 21.881], [3.984, 5.526, 23.275], [10.53, 7.274, 23.636], [9.234, 5.524, 23.264], [8.27, 7.31, 16.414], [0.937, 5.427, 17.847], [5.281, 7.277, 23.65], [6.856, 9.057, 18.164], [2.838, 7.277, 23.695], [5.072, 5.748, 19.561], [4.268, 10.594, 18.984], [9.18, 7.329, 19.668], [5.283, 10.779, 23.645], [6.644, 7.274, 22.172], [9.555, 9.636, 15.677], [2.819, 11.242, 16.26], [5.332, 5.844, 15.448], [7.624, 10.992, 18.377], [3.674, 9.12, 14.879], [6.866, 7.011, 15.094], [2.722, 2.116, 14.872], [6.668, 9.021, 14.875], [0.973, 2.089, 17.877], [9.869, 3.07, 15.316], [10.708, 7.891, 17.632], [3.617, 5.581, 13.156], [10.042, 6.361, 16.569], [6.262, 4.091, 12.669]]}, "run_times": ["melt and quench of 2 cells with the learned potential PET-MAD, 64 runs (158 atoms): 4,064 to 5,571 s each on 4 vCPUs (AMD EPYC).", "r²SCAN relaxation, 126 runs (158 atoms): 115 to 1,168 s each on 16 vCPUs (AMD EPYC, Intel Xeon).", "HSE06 single point, 4 runs (158 atoms): 514 to 966 s each on 16 vCPUs (AMD EPYC, Intel Xeon)."]}